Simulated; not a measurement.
{"formula": "SrNb(PO4)2", "space_group": "C2/m", "property": "a calculation that gave no result", "of": {"calculation": "magnetocrystalline anisotropy", "settings": {"functional": "r2SCAN", "self-consistent": false}}, "method": {"name": "magnetocrystalline anisotropy, for the crystal as relaxed in r²SCAN", "program": "dft"}, "notes": ["The remaining notes are on the crystal's structure and ground state.", "r²SCAN can choose the wrong magnetic order, or give one to a crystal that really has none."], "caution": "The crystal's structure or ground state is in some doubt; see the notes after the results.", "structure": {"cell": {"a": 8.215, "b": 5.306, "c": 7.538, "beta": 93.9}, "sites": [["Sr", "2a", 0, 0, 0], ["Nb", "2c", 0, 0, 0.5], ["P", "4i", 0.3657, 0, 0.7268], ["O", "4i", 0.2335, 0, 0.5691], ["O", "4i", 0.2978, 0, 0.9069], ["O", "8j", 0.0307, 0.2596, 0.2953]], "relaxed_in": "r²SCAN", "starting_structure": "a calculated one from the Alexandria database"}, "ground_state": {"method": "r²SCAN", "program": "dft", "energy_above_hull_meV_per_atom": 33, "magnetic_order": "antiferromagnetic", "kind_of_order_is_decided_in_this_method": false}, "notes_on_the_results": {"notes": ["The anisotropy is not settled, since second variation couldn't be solved, and self-consistent runs alone aren't made for an order of so low a symmetry. The finest k-mesh has 54 points, with a smearing of 0.05 eV.", "The remaining notes are on the crystal's structure and ground state.", "The crystal's relaxation began in space group P-3m1 with 12 atoms in the primitive cell, and didn't keep that symmetry.", "The magnetic order is undecided, since the states that were compared may fill their orbitals differently.", "Against the structure on which the magnetic orders were first compared, the lowest one's relaxation strains the crystal by up to 10.0% and shifts atoms by up to 0.96 Å.", "Without a U, the gap in r²SCAN of a compound with moments on an open d shell can be several times too narrow."]}, "run_times": {"this_calculation": ["r²SCAN single point with force-theorem magnetic anisotropy, stopped by an error (24 atoms, 54 k-points, spin-polarised): 50 s on 16 vCPUs (AMD EPYC).", "r²SCAN single point (24 atoms, 54 k-points, spin-polarised): 20 s on 16 vCPUs (AMD EPYC).", "pymatgen, Ewald sums of magnetic dipoles: 1 s on 4 vCPUs (AMD EPYC).", "Together these used 19 vCPU-minutes."]}}